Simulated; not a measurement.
{"formula": "In3AsTeSe2", "space_group": "Cm", "property": "Seebeck coefficient against doping and temperature", "of": {"carriers": "electrons"}, "method": {"name": "Boltzmann equation at a constant relaxation time, on r²SCAN's bands with spin–orbit coupling and without rVV10", "program": "The DFT code and BoltzTraP2 26.3.1", "known_error": "In our tests on 18 doped crystals with gaps under 1 eV in r²SCAN, it missed 76 measured coefficients by 24 μV/K in the median, and nine in ten by under 100."}, "notes": ["BoltzTraP2 interpolated the bands from 290 k-points that symmetry leaves distinct, and misses further points near the edges by about 1 meV.", "Each mass is that of one parabolic band with as many electrons and the same conductivity or Seebeck coefficient. Those are of the electrons alone, and count the undoped crystal's own among them.", "The values without an axis are for grains of all orientations side by side. In so low a symmetry the axes are the conductivity's principal ones, which are found anew at each doping and temperature.", "While one sign of carrier conducts, the coefficient depends on how the relaxation time changes with energy, and not on its length. The second set of values has scattering in proportion to the density of states, which in doped crystals missed measurements by more, nearly always falling short, and sometimes had the wrong sign.", "Doping only moves the Fermi level in the static crystal's bands, which is crude at 10²¹ per cm³. Phonon drag and polarons are left out, and whether the crystal can be so doped or so heated isn't calculated.", "The remaining notes are on the crystal's structure and ground state.", "Without spin–orbit coupling, a narrow gap in r²SCAN+rVV10 of a compound of Sb, Te, Hg or Tl can be too wide as well as too narrow."], "caution": "Some of these results are doubtful; see the notes after them.", "structure": {"cell": {"a": 13.888, "b": 4.24, "c": 7.481, "beta": 99.71}, "sites": [["In", "2a", 0, 0, 0], ["In", "2a", 0.2327, 0, 0.7731], ["In", "2a", 0.4925, 0, 0.5147], ["As", "2a", 0.4253, 0, 0.8196], ["Te", "2a", 0.9032, 0, 0.3054], ["Se", "2a", 0.1843, 0, 0.0843], ["Se", "2a", 0.683, 0, 0.5559]], "relaxed_in": "r²SCAN+rVV10", "starting_structure": "a calculated one, made by putting other elements into a structure from the Materials Project or the Crystallography Open Database and relaxing it with the learned potential PET-OMat"}, "values": {"net_doping_per_cm3": [1e+18, 1e+19, 1e+20, 1e+21], "seebeck_coefficient_microvolt_per_K": {"300 K": [-220, -76, -27, null], "600 K": [-313, -141, -61, null], "900 K": [-338, -196, -100, null]}, "seebeck_coefficient_with_scattering_by_density_of_states_microvolt_per_K": {"300 K": [-169, -37, 13, null], "600 K": [-250, -81, 15, null], "900 K": [-289, -120, 6, null]}, "seebeck_coefficient_by_axis_microvolt_per_K": {"best conducting": {"300 K": [-220, -77, -30, null], "600 K": [-313, -142, -69, null], "900 K": [-313, -200, -110, null]}, "second": {"300 K": [-221, -76, -26, null], "600 K": [-313, -140, -58, null], "900 K": [-356, -196, -96, null]}, "third": {"300 K": [-219, -76, -23, null], "600 K": [-312, -139, -51, null], "900 K": [-354, -191, -85, null]}}, "conductivity_over_relaxation_time_1e18_per_ohm_m_s": {"300 K": [0.22, 1.9, 11, null], "600 K": [0.2, 1.8, 11, null], "900 K": [0.21, 1.6, 10, null]}, "conductivity_over_relaxation_time_by_axis_1e18_per_ohm_m_s": {"best conducting": {"300 K": [0.27, 2.4, 14, null], "600 K": [0.24, 2.2, 14, null], "900 K": [0.26, 2.0, 13, null]}, "second": {"300 K": [0.23, 1.9, 11, null], "600 K": [0.2, 1.8, 11, null], "900 K": [0.2, 1.6, 10, null]}, "third": {"300 K": [0.18, 1.5, 8.0, null], "600 K": [0.15, 1.4, 7.6, null], "900 K": [0.16, 1.2, 7.1, null]}}, "undoped_seebeck_coefficient_microvolt_per_K": {"600 K": -416, "900 K": -289}, "undoped_seebeck_coefficient_with_scattering_by_density_of_states_microvolt_per_K": {"600 K": -565, "900 K": -364}, "undoped_seebeck_coefficient_by_axis_microvolt_per_K": {"best conducting": {"600 K": -238, "900 K": -164}, "second": {"600 K": -555, "900 K": -393}, "third": {"600 K": -592, "900 K": -408}}, "undoped_conductivity_over_relaxation_time_1e18_per_ohm_m_s": {"600 K": 0.0055, "900 K": 0.092}, "undoped_conductivity_over_relaxation_time_by_axis_1e18_per_ohm_m_s": {"best conducting": {"600 K": 0.0077, "900 K": 0.13}, "second": {"600 K": 0.005, "900 K": 0.084}, "third": {"600 K": 0.0038, "900 K": 0.063}}, "undoped_carriers_of_each_sign_per_cm3": {"600 K": 2.3e+16, "900 K": 4.7e+17}, "fermi_level_above_the_conduction_band_bottom_eV": {"300 K": [0.01, 0.13, 0.44, null], "600 K": [-0.06, 0.1, 0.42, null], "900 K": [-0.13, 0.06, 0.38, null]}, "conductivity_mass_in_electron_masses": {"300 K": [0.13, 0.15, 0.26, null], "600 K": [0.14, 0.16, 0.26, null], "900 K": [0.16, 0.18, 0.28, null]}, "seebeck_mass_in_electron_masses": {"300 K": [0.11, 0.12, 0.19, null], "600 K": [0.12, 0.13, 0.22, null], "900 K": [0.14, 0.14, 0.26, null]}, "highest_power_factor_over_relaxation_time_1e10_W_per_m_K2_s": {"300 K": 1.3, "600 K": 6.2, "900 K": 16}, "doping_at_that_power_factor_per_cm3": {"300 K": 3e+18, "600 K": 2e+20, "900 K": 2e+20}, "seebeck_coefficient_at_that_power_factor_microvolt_per_K": {"300 K": -132, "600 K": -64, "900 K": -97}, "with_a_coefficient_of_at_least_100_microvolt_per_K": {"highest_power_factor_over_relaxation_time_1e10_W_per_m_K2_s": {"600 K": 3.5, "900 K": 10}, "doping_at_that_power_factor_per_cm3": {"600 K": 1e+19, "900 K": 1e+20}, "seebeck_coefficient_at_that_power_factor_microvolt_per_K": {"600 K": -136, "900 K": -100}}, "gap_of_these_bands_eV": 0.72}, "ground_state": {"method": "r²SCAN+rVV10", "program": "dft", "energy_above_hull_meV_per_atom": 22, "magnetic_order": "none"}, "notes_on_the_results": {"notes": ["The undoped crystal's own electrons and holes change the coefficient by 10 μV/K or more up to 10¹⁸ per cm³ at 900 K, and the second set's often at heavier doping and lower temperature too. Those values hang on the gap, and on giving electrons and holes the same relaxation time. r²SCAN usually makes a gap too narrow. HSE06 gives these bands a gap of 1.10 eV.", "The bands have a gap of 0.72 eV, against a gap of 0.74 eV without spin–orbit coupling.", "Within 0.3 eV of their bottom, the conduction bands have minima at Γ (one valley).", "The undoped values hang on the gap, and the coefficient above all on the assumption that electrons and holes have the same relaxation time. At 600 K they hold only for a perfect crystal, since a real one's defects can outnumber so few carriers. At 300 K the gap is too wide for the sums to give them.", "A null Seebeck coefficient at one doping is where the Fermi level would lie over 0.5 eV beyond the gap, which wasn't calculated.", "The highest power factor is sought among the dopings of 10¹⁷ to 10²¹ per cm³ that give the coefficient the carriers' own sign, and leave the Fermi level within 0.5 eV of the gap. At 600 and 900 K it is still rising at one of those limits. At 600 and 900 K its coefficient is under 100 μV/K in size, so the carriers' own conduction of heat would leave a poor thermoelectric."]}, "run_times": {"this_property": ["r²SCAN single point, 2 runs (7 atoms): 13 s (48 k-points) and 29 s (200 k-points) on 4 vCPUs (AMD EPYC).", "r²SCAN single point with band energies (7 atoms, 120 k-points, bands at 197 k-points): 18 s on 16 vCPUs (AMD EPYC).", "r²SCAN single point with band energies (7 atoms, 120 k-points, bands at 17 k-points): 28 s on 4 vCPUs (AMD EPYC).", "r²SCAN+SOC single point with band energies, 4 runs (7 atoms, 96 k-points): from 13 s (bands at 22 k-points) to 50 s (bands at 137 k-points) on 16 vCPUs, summing to 1.9 min.", "BoltzTraP2, band interpolation and Boltzmann transport (7 atoms, 12 bands, 290 irreducible k-points): 20 s on 4 vCPUs (AMD EPYC).", "BoltzTraP2, band interpolation and search for valleys (7 atoms, 12 bands, 290 irreducible k-points): 19 s on 4 vCPUs (AMD EPYC).", "Together these used 43 vCPU-minutes."]}}